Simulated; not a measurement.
{"formula": "CoPuF5", "space_group": "C2/c", "property": "effective masses", "method": {"name": "r²SCAN+U without spin–orbit coupling or phonons, as the bare bands' conductivity masses, averaged over each edge's carriers at 300 K", "program": "The DFT code and BoltzTraP2 26.3.1"}, "notes": ["A carrier's mass is the harmonic mean over directions.", "The distance to the next band is the least at one k-point, among the states within 0.1 eV of the edge.", "The masses are averaged over magnetic domains.", "The moments are held in their order, which a real crystal may have lost at 300 K. Another order, even of nearly the same energy, can halve or double a heavy mass.", "Values are capped at 50 mₑ. A heavier mass is only rough, and the interpolation's noise can make it far too light.", "These masses can depend strongly on the U, and with the same U two codes differed by a quarter in one of our tests. Real carriers in such a crystal may hop as small polarons, which are left out.", "In reality an actinide's 5f bands are much changed by spin–orbit coupling and by correlation, which are left out, so the figures for any edge that is made of them are only a rough guide.", "The remaining notes are on the crystal's structure and ground state.", "A partly filled 5f shell has several states in r²SCAN, and a calculation can end in one that is up to 0.1 eV per atom above the lowest, with another gap and another ranking of the magnetic orders.", "r²SCAN puts the filled 5f levels of plutonium too high and the empty ones too low, so the real gap may be much wider than r²SCAN's, as it was by 1.5 to 2 eV in our tests of three dioxides.", "With spin–orbit coupling a gap in r²SCAN+U is usually too narrow, so it needn't be nearer the real one than the gap without.", "r²SCAN+U can choose the wrong magnetic order, or give one to a crystal that really has none."], "caution": "Some of these results are doubtful; see the notes after them.", "values": {"electron_mass_mₑ": "over 50", "electron_masses_by_direction_mₑ": {"along c": "over 50", "along b": "over 50", "normal to the bc plane": "over 50"}, "electron_density_of_states_mass_mₑ": 32, "effective_density_of_conduction_states_at_300_K_per_cm3": 4.5e+21, "distance_to_the_next_conduction_band_of_its_spin_eV": 0.0, "hole_mass_mₑ": "over 50", "hole_masses_by_direction_mₑ": {"at 4° from the normal to the ab plane": "over 50", "across that direction": "over 50"}, "hole_density_of_states_mass_mₑ": 49, "effective_density_of_valence_states_at_300_K_per_cm3": 8.6e+21, "distance_to_the_next_valence_band_of_its_spin_eV": 0.0}, "structure": {"cell": {"a": 9.264, "b": 6.725, "c": 7.876, "beta": 114.93}, "sites": [["Co", "4a", 0, 0, 0], ["Pu", "4e", 0, 0.4498, 0.25], ["F", "4e", 0, 0.0942, 0.25], ["F", "8f", 0.015, 0.3065, 0.9741], ["F", "8f", 0.2344, 0.0295, 0.6245]], "relaxed_in": "r²SCAN+U (U = 2.3 eV on Co)", "starting_structure": "a calculated one from the Alexandria database"}, "ground_state": {"method": "r²SCAN+U", "program": "dft", "energy_above_hull_meV_per_atom": 98, "magnetic_order": "antiferromagnetic"}, "notes_on_the_results": {"notes": ["Electrons: 97 mₑ along c, 160 along b and over 4900 normal to the bc plane, with a harmonic mean of 180. Their density-of-states mass, with all bands and valleys, is 31.8 mₑ. At the edge's own wavevector, the next band of its spin lies 0.02 eV higher. Among the states within 0.1 eV of the edge, that vertical distance falls to zero.", "Holes: 72000 mₑ at 4° from the normal to the ab plane and 33000 across that direction, with a harmonic mean of 40000. Their density-of-states mass, with all bands and valleys, is 49.1 mₑ. Two bands of one spin meet at the edge, to within 5 meV.", "The gap of these bands, 1.21 eV, is well under HSE06's, 3.88, so their edges may be other states than the real ones, or have other shapes.", "The magnetic cell is twice as large as the crystal's primitive cell. That folds the bands, so the next band can be the same one, brought from another wavevector.", "The remaining notes are on the crystal's structure and ground state.", "The ground state's moments on plutonium are the spins alone, without the orbital moments that spin–orbit coupling brings. The real moments on plutonium, and their order, may be quite different, or they may vanish.", "The ground state's band edges weren't searched for again with spin–orbit coupling, so its gap with that may be too wide."], "on_the_method": {"known_error": "We have no test on magnets or on bands as narrow as its electrons' and holes', whose masses depend strongly on the functional and the U, and whose real carriers often hop as small polarons."}}, "run_times": {"this_property": ["r²SCAN+U single point with band energies, 5 runs (28 atoms, 120 k-points, spin-polarised): from 3.9 min (bands at 1 k-point) to 11 min (bands at 320 k-points) on 16 vCPUs (Intel Xeon), summing to 39 min.", "BoltzTraP2, band interpolation and Boltzmann transport (28 atoms, 24 bands, 71 irreducible k-points): 6 s on 4 vCPUs (Intel Xeon).", "Together these used 10 vCPU-hours."]}}